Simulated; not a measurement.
{"compound": "Co(C7H9N)2(hfac)2", "formula": "C24H20CoF12N2O4", "g_per_mol": 687.3, "ligands_with_charges_guessed_from_their_bond_lengths": {"C7H9N": "CCc1ccncc1, bound by 1 N", "hfac": "FC(F)(F)C(=O)C=C([O-])C(F)(F)F, bound by 2 O"}, "crystal": "The start is a measured structure (at 100 K, Mičová et al., 2023, doi:10.1039/D3DT00990D; COD 7712951). As it's used here, it's in P2_1/c and is made of molecules, with 6 C24H20CoF12N2O4 in a primitive cell.", "sought": "its enthalpy of sublimation and vapour pressure", "method": "Plane-wave PAW DFT in VASP 6.6.1, at 520 eV, without spin–orbit coupling. rev-vdW-DF2 relaxed the crystal, with its cell and in its starting symmetry unless a mode at Γ proved clearly unstable, and the free molecule. r²SCAN-D4, r²SCAN+rVV10 and, in all but the dearest crystals, PBE0-D4 are single points on those structures. The compound is taken to stay this crystal and to evaporate whole: melting, other crystal forms, the loss of a ligand and decomposition weren't calculated, so a value doesn't show that it can be sublimed.", "no_result": "Its run crashed, or ran out of time or memory.", "run_times": ["r²SCAN single point on a molecule, to choose its spin, in VASP, 3 runs (63 atoms): 489 to 590 s each on 16 vCPUs (AMD EPYC, Intel Xeon).", "rev-vdW-DF2 relaxation of a crystal and its cell in VASP (378 atoms): 30,166 s on 32 vCPUs (AMD EPYC).", "a crystal's relaxation in VASP, with no result as it passed its time limit: 54,004 s on 32 vCPUs (Intel Xeon).", "a crystal's relaxation in VASP, with no result as it passed its time limit: 54,004 s on 60 vCPUs (AMD EPYC).", "a search of a molecule's shapes, with the learned potential OrbMol-v2 (63 atoms): 201 s on 8 vCPUs (AMD EPYC).", "rev-vdW-DF2 relaxation of a molecule in VASP, 2 runs (63 atoms): 7,218 to 16,804 s each on 16 vCPUs (AMD EPYC).", "single points on a molecule, up to r²SCAN+rVV10, in VASP (63 atoms): 4,365 s on 16 vCPUs (AMD EPYC).", "single points on a molecule, up to PBE0, in VASP (63 atoms): 7,018 s on 16 vCPUs (AMD EPYC)."]}